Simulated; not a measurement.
{"formula": "La5Pd2Ge", "space_group": "I4/mcm", "property": "electric field gradients and quadrupole couplings", "method": {"name": "r²SCAN", "program": "our DFT code", "known_error": "In our tests on 74 crystals, none a known magnet or with a U, 83 quadrupole couplings lay typically 10% from the measured ones, but small ones can be far off, and in four salts with nearly degenerate d orbitals Fe's Mössbauer splittings were mostly 1.6 to 3 times too large."}, "notes": ["The gradients are for atoms at rest. Vzz is the tensor's principal value of largest size. A coupling is the size of eQVzz/h, for the isotope's tabulated quadrupole moment Q (Stone, IAEA, INDC(NDS)-0833, 2021). A site's number counts its element's sites in the structure's order.", "The gradient at Pd is what is left of large parts that cancel. In our repeats of gradients over 0.3 × 10²¹ V/m² that passed our other checks, our DFT code's and VASP's sizes differed by over a quarter at 3 of 36 sites of Pd and 12 of 55 of Pt.", "The gradients are those of the magnetic state, whose order, uneven filling of the orbitals or slight distortion can give a site a gradient or an asymmetry that the structure's symmetry forbids. Where it makes a site's atoms differ, the largest is given. An NQR line leaves out the hyperfine field of that order, which would split it."], "caution": "Some of these results are doubtful; see the notes after them.", "structure": {"cell": {"a": 8.188, "c": 13.486}, "sites": [["La", "4c", 0, 0, 0], ["La", "16l", 0.1626, 0.6626, 0.1454], ["Pd", "8h", 0.37, 0.87, 0], ["Ge", "4a", 0, 0, 0.25]], "relaxed_in": "r²SCAN", "starting_structure": "a calculated one from the Alexandria database"}, "values": {"sites": {"La1": {"Vzz_1e21_V_per_m2": -5.3, "asymmetry": 0.0, "Vzz_axis": "along c (towards a neighbouring Ge)", "isotope": "139La", "quadrupole_coupling_size_MHz": 26.4, "highest_NQR_line_MHz": 5.66}, "La2": {"Vzz_1e21_V_per_m2": 8.25, "asymmetry": 0.55, "Vzz_axis": "along c", "isotope": "139La", "quadrupole_coupling_size_MHz": 41.1, "highest_NQR_line_MHz": 8.52}, "Pd": {"Vzz_1e21_V_per_m2": -6.25, "asymmetry": 0.09, "isotope": "105Pd", "quadrupole_coupling_size_MHz": 99.8, "highest_NQR_line_MHz": 29.9}, "Ge": {"Vzz_1e21_V_per_m2": -3.0, "asymmetry": 0.0, "isotope": "73Ge", "quadrupole_coupling_size_MHz": 14.2, "highest_NQR_line_MHz": 2.37}}}, "ground_state": {"method": "r²SCAN", "program": "our DFT code", "energy_above_hull_meV_per_atom": 44, "magnetic_order": "ferromagnetic", "kind_of_order_is_decided_in_this_method": false}, "notes_on_the_results": {"notes": ["At Pd and Ge, a coarser mesh of k-points may change the gradient by up to a quarter, or by 0.04 × 10²¹ V/m² where it is small.", "The remaining notes are on the crystal's structure and ground state.", "The magnetic order is undecided, since the lowest states are too close to rank with confidence. DFT often gives a metal weak moments that the real one lacks, so this one's may not be real."]}, "run_times": {"this_property": ["Our DFT code, r²SCAN single point with electric field gradients, 2 runs (16 atoms, spin-polarised): 60 s (200 k-points) and 89 s (432 k-points) on 16 vCPUs."]}}